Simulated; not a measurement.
{"formula": "GdBi4O8", "space_group": "Cm", "property": "electric field gradients and quadrupole couplings", "method": {"name": "r²SCAN", "program": "dft", "known_error": "In our tests on 74 crystals, none a known magnet or with a U, 83 quadrupole couplings lay typically 10% from the measured ones, but small ones can be far off, and in four salts with nearly degenerate d orbitals Fe's Mössbauer splittings were mostly 1.6 to 3 times too large."}, "notes": ["The gradients are for atoms at rest. Vzz is the tensor's principal value of largest size. A coupling is the size of eQVzz/h, for the isotope's tabulated quadrupole moment Q (Stone, IAEA, INDC(NDS)-0833, 2021, and for Bi arXiv:2503.19488). A site's number counts its element's sites in the structure's order. The gradients are calculated with harder PAW data than usual, which can change the gradients at elements other than Bi by about a tenth.", "Spin–orbit coupling is left out, which can move the gradients at and beside Gd and Bi. In our tests it moved some heavy elements' by next to nothing, and Bi's in Bi₂Se₃ by over half.", "The gradient at Gd is less sure than the known error says: in our tests on three metals, Gd's was 0.4 to 1.6 times the measured one.", "The gradients are those of the magnetic state, whose order, uneven filling of the orbitals or slight distortion can give a site a gradient or an asymmetry that the structure's symmetry forbids. Where it makes a site's atoms differ, the largest is given. An NQR line leaves out the hyperfine field of that order, which would split it.", "The remaining notes are on the crystal's structure and ground state.", "The ground state's two gaps alone don't show whether spin–orbit coupling has inverted the bands.", "Without a U, r²SCAN can turn an insulating oxide or halide with moments into a metal.", "r²SCAN can choose the wrong magnetic order in a metal."], "caution": "Some of these results are doubtful; see the notes after them.", "values": {"sites": {"Gd": {"Vzz_1e21_V_per_m2": 7.85, "asymmetry": 0.14, "isotope": "155Gd", "quadrupole_coupling_size_MHz": 241, "highest_NQR_line_MHz": 121}, "Bi1": {"Vzz_1e21_V_per_m2": 24.7, "asymmetry": 0.61, "Vzz_axis": "at 78° to its shortest bond (to O)", "isotope": "209Bi", "quadrupole_coupling_size_MHz": 252, "highest_NQR_line_MHz": 40.6}, "Bi2": {"Vzz_1e21_V_per_m2": -23.7, "asymmetry": 0.81, "Vzz_axis": "at 62° to its shortest bond (to O)", "isotope": "209Bi", "quadrupole_coupling_size_MHz": 242, "highest_NQR_line_MHz": 38.0}, "Bi3": {"Vzz_1e21_V_per_m2": 5.5, "asymmetry": 0.53, "Vzz_axis": "at 81° to its shortest bond (to O)", "isotope": "209Bi", "quadrupole_coupling_size_MHz": 56.2, "highest_NQR_line_MHz": 9.14}, "Bi4": {"Vzz_1e21_V_per_m2": 25.0, "asymmetry": 0.23, "Vzz_axis": "at 79° to its shortest bond (to O)", "isotope": "209Bi", "quadrupole_coupling_size_MHz": 255, "highest_NQR_line_MHz": 42.3}, "O1": {"Vzz_1e21_V_per_m2": -2.47, "asymmetry": 0.6, "isotope": "17O", "quadrupole_coupling_size_MHz": 1.53, "highest_NQR_line_MHz": 0.431}, "O2": {"Vzz_1e21_V_per_m2": 11.5, "asymmetry": 0.1, "isotope": "17O", "quadrupole_coupling_size_MHz": 7.09, "highest_NQR_line_MHz": 2.12}, "O3": {"Vzz_1e21_V_per_m2": 11.5, "asymmetry": 0.17, "isotope": "17O", "quadrupole_coupling_size_MHz": 7.09, "highest_NQR_line_MHz": 2.11}, "O4": {"Vzz_1e21_V_per_m2": 3.24, "asymmetry": 0.54, "isotope": "17O", "quadrupole_coupling_size_MHz": 2.01, "highest_NQR_line_MHz": 0.574}, "O5": {"Vzz_1e21_V_per_m2": -4.92, "asymmetry": 0.43, "isotope": "17O", "quadrupole_coupling_size_MHz": 3.05, "highest_NQR_line_MHz": 0.884}, "O6": {"Vzz_1e21_V_per_m2": 5.78, "asymmetry": 0.78, "isotope": "17O", "quadrupole_coupling_size_MHz": 3.58, "highest_NQR_line_MHz": 0.981}, "O7": {"Vzz_1e21_V_per_m2": 4.85, "asymmetry": 0.09, "isotope": "17O", "quadrupole_coupling_size_MHz": 3.0, "highest_NQR_line_MHz": 0.898}, "O8": {"Vzz_1e21_V_per_m2": -4.79, "asymmetry": 0.34, "isotope": "17O", "quadrupole_coupling_size_MHz": 2.97, "highest_NQR_line_MHz": 0.871}}}, "structure": {"cell": {"a": 13.499, "b": 3.713, "c": 9.882, "beta": 120.76}, "sites": [["Gd", "2a", 0, 0, 0], ["Bi", "2a", 0.1596, 0, 0.745], ["Bi", "2a", 0.3866, 0, 0.6293], ["Bi", "2a", 0.5451, 0, 0.359], ["Bi", "2a", 0.7721, 0, 0.1842], ["O", "2a", 0.1568, 0, 0.5128], ["O", "2a", 0.1887, 0, 0.0297], ["O", "2a", 0.3491, 0, 0.3372], ["O", "2a", 0.3925, 0, 0.8593], ["O", "2a", 0.5654, 0, 0.6393], ["O", "2a", 0.6041, 0, 0.1789], ["O", "2a", 0.9311, 0, 0.1724], ["O", "2a", 0.9808, 0, 0.7396]], "relaxed_in": "r²SCAN", "starting_structure": "a calculated one from the Materials Project"}, "ground_state": {"method": "r²SCAN", "program": "dft", "energy_above_hull_meV_per_atom": 111, "magnetic_order": "antiferromagnetic", "kind_of_order_is_decided_in_this_method": false}, "notes_on_the_results": {"notes": ["By Löwdin's projections, Bi1's p orbital along the axis of Vzz holds 0.54 electrons, and the two across it 0.58 each on average; Bi2's p orbital along the axis of Vzz holds 0.63 electrons, and the two across it 0.54 each on average; Bi4's p orbital along the axis of Vzz holds 0.53 electrons, and the two across it 0.56 each on average. These counts move charge from anions to cations, so they compare only between sites with like neighbours, and to about 0.03 electron. In our tests an imbalance of under 0.2 electron followed the gradient poorly.", "At Gd, O1, O2, O3, O4, O5, O6, O7 and O8, a coarser mesh of k-points may change the gradient by up to a quarter, or by 0.04 × 10²¹ V/m² where it is small.", "Where the asymmetry is near 1, Vzz's sign and axis say little.", "The remaining notes are on the crystal's structure and ground state.", "The magnetic order is undecided, since the lowest states are too close to rank with confidence."]}, "run_times": {"this_property": ["r²SCAN single point with electric field gradients (26 atoms, 270 k-points, spin-polarised, 800 eV cutoff): 5.8 min on 32 vCPUs (AMD EPYC).", "r²SCAN single point with electric field gradients (26 atoms, 120 k-points, spin-polarised, 800 eV cutoff): 4.5 min on 16 vCPUs (AMD EPYC).", "r²SCAN single point (26 atoms, 240 k-points, spin-polarised): 3.3 min on 16 vCPUs (AMD EPYC).", "Together these used 5.2 vCPU-hours."]}}